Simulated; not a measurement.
{"formula": "TiFeRuGa", "space_group": "I-4m2", "property": "Bader charges", "method": {"name": "r²SCAN, with Bader's analysis of the density", "program": "our DFT code", "known_error": "In our tests on over 100 crystals, our DFT code's and VASP's mean charges of an element differed by 0.01 e in the median, and by about 0.3 e at most, in perchlorates, where our DFT code's match a calculation with all the electrons."}, "notes": ["A Bader charge is not an oxidation state: in a salt it's usually smaller, and in an alloy it also counts how the atoms share the space.", "Our own script averages the atoms' charges, and gives any maximum of the density on a bond between two like atoms of a non-metal or metalloid to those atoms.", "Electrons between the atoms, as in an electride, count as an atom's unless the density has a maximum there.", "The remaining notes are on the crystal's structure and ground state.", "r²SCAN puts the magnetic metals Cr, Fe and Co too low in energy beside many of their compounds, so one that has been made can seem unstable, most of all where that element is among its competing phases.", "A non-collinear magnetic order, of which none was calculated, may be lower.", "r²SCAN can give a metal moments that are too large, or that the real one lacks, and can choose the wrong order."], "caution": "The crystal's structure or ground state is in some doubt; see the notes after the results.", "structure": {"cell": {"a": 4.161, "c": 6.188}, "sites": [["Ti", "2a", 0, 0, 0], ["Fe", "2c", 0, 0.5, 0.25], ["Ru", "2d", 0, 0.5, 0.75], ["Ga", "2b", 0, 0, 0.5]], "relaxed_in": "r²SCAN", "starting_structure": "a calculated one from the Open Quantum Materials Database"}, "values": {"mean_charges_e": {"Ti": 1.36, "Fe": -0.26, "Ru": -1.18, "Ga": 0.07}, "mean_basin_volumes_Å3": {"Ti": 9.3, "Fe": 13.1, "Ru": 18.4, "Ga": 12.7}}, "ground_state": {"method": "r²SCAN", "program": "our DFT code", "energy_above_hull_meV_per_atom": 89, "magnetic_order": "antiferromagnetic"}, "notes_on_the_results": {"notes": ["The remaining notes are on the crystal's structure and ground state.", "The crystal's relaxation began in space group F-43m with 4 atoms in the primitive cell, and didn't keep that symmetry.", "Against the structure on which the magnetic orders were first compared, the lowest one's relaxation strains the crystal by up to 3.7%."]}, "run_times": {"this_property": ["Our DFT code, r²SCAN single point with Bader charges (16 atoms, 1,024 k-points, spin-polarised): 2.5 min on 16 vCPUs (AMD EPYC)."]}}